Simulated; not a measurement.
{"formula": "SrHfO3", "space_group": "I4/mcm", "property": "point defect", "of": {"defect": "La on Sr's site"}, "method": {"name": "HSE06 supercell at one k-point, with the atoms held where r²SCAN left them after a search in PBEsol, and corrected for its size", "program": "VASP 6.6.1, with our DFT code for the band gap and the permittivities, and pydefect 0.10.1 for the correction", "known_error": "Twenty donors' levels were 0.13 eV from measured ones on average, but the eight deeper than 0.1 eV were 0.3 off and the worst 1.2."}, "notes": ["Charges from +1 to −1 were calculated, in a supercell of 60 atoms whose images lie 10.0 Å apart. There, at one mean-value k-point, away from Γ, VASP relaxed eight defect structures with PBEsol, and then, with r²SCAN, the best at each charge that the defect held. A relaxation stops, often at its first step in the second functional, once it is predicted to gain under 4 meV more in the first or 8 meV in the second, and that gain is counted. One that runs out of steps may have up to 50 meV left. The size correction (after Kumagai and Oba) uses a static permittivity of 26 to 38 by axis.", "Only the nearest neighbours are listed, so longer bonds may be left out.", "The remaining notes are on the crystal's structure and ground state.", "A real form can lie above another if it is made at high pressure or temperature. DFT can also misrank two forms, as r²SCAN puts rutile above anatase, and hcp Co above bcc.", "The gap in r²SCAN is typically 20 to 30% too narrow, by our tests.", "With spin–orbit coupling a gap in r²SCAN is usually too narrow, so it needn't be nearer the real one than the gap without."], "caution": "Some of these results are doubtful; see the notes after them.", "values": {"host_band_gap_eV": 5.72, "stable_charges": null, "transition_levels": [{"charges": "+1/0", "above_valence_band_eV": null, "below_conduction_band_eV": null}]}, "structure": {"cell": {"a": 5.742, "c": 8.295}, "sites": [["Sr", "4b", 0, 0.5, 0.25], ["Hf", "4c", 0, 0, 0], ["O", "4a", 0, 0, 0.25], ["O", "8h", 0.1958, 0.6958, 0]], "relaxed_in": "r²SCAN", "starting_structure": "a calculated one from the Materials Project"}, "ground_state": {"method": "r²SCAN", "program": "our DFT code", "energy_above_hull_meV_per_atom": 7, "magnetic_order": "none"}, "notes_on_the_results": {"notes": ["The perfect crystal gains by a distortion that a defect or a carrier set off in another calculation, so it is probably unstable at 0 K, and these numbers are for the undistorted form.", "VASP then ran HSE06 on two of the defect's structures and on the perfect cell, with the atoms held. Those are the states that were stable in r²SCAN or might become so, and the hybrid hasn't tested any other charge. The valence-band top is the perfect cell's highest level, moved by r²SCAN's step from its k-point to the true top, and the gap of 5.7 eV is HSE06's by our DFT code. These values leave out spin–orbit coupling, which narrows the ground state's gap by 0.12 eV.", "The study in r²SCAN has these doubts. At a charge of 0 the electron settles on La, whose empty 4f levels r²SCAN puts too low, so that charge's energy and levels aren't settled. The hybrid ran only on its structures, so a level beside a charge of 0 isn't settled here either.", "As the Fermi level rises through the gap, the defect's charge seems to go from +1 to 0. (+1/0) isn't settled: at a charge of 0, the study in r²SCAN, with self-interaction taken out, traps its electron, and the hybrid binds it less than that study does, and by under 0.6 eV if at all, on a structure from that study. It isn't known whether the defect can turn negative.", "Counting from the valence-band top, the study from r²SCAN's energies, in the same gap, has (+1/0) at 4.92 eV. That study's energy at a charge of 0 isn't plain r²SCAN's, whose self-interaction tends to spread a carrier. The trapped electron's energy is taken from its orbital, as calculated in the same structure without that carrier. Not all of that study's levels are settled.", "At a charge of +1, it has 8 O at 2.52 to 2.86 Å, where Sr had 8 O at 2.61 to 2.87 Å.", "With self-interaction taken out, the study in r²SCAN traps an electron 0.80 eV from the conduction-band bottom, at a charge of 0. Methods can differ by half an eV or more on such a carrier, even on one structure.", "Where La has a partly filled d or f shell, its levels are less sure, since its structures and spins are r²SCAN's, and a hybrid too can misplace such a shell. At a charge of −1 the extra electrons spread widely from each of the search's usual starting structures that settled in PBEsol, whose conduction band lies too low. So four distorted starting structures were relaxed again at a k-point where that band lies 0.19 eV higher. The lowest structure that kept those electrons localised gave no such state back at the usual k-point, with its atoms held. A DX centre isn't ruled out.", "These further numbers aren't settled. A state at a charge of 0 isn't counted, since a carrier is bound less than in r²SCAN with its self-interaction taken out. If it is counted, then by HSE06's own states, at +1 and 0, (+1/0) lies 0.50 eV inside the conduction band. The energy of so spread an electron depends on the cell. At its one k-point, the perfect crystal's lowest empty level lies 0.36 eV above the conduction-band bottom, and the electron gains up to 0.16 eV by exchange with itself.", "No starting structure put a second electron into the first one's distortion, so a state with two may lie lower than any here, which would deepen its level or add one.", "HSE06 often makes so wide a gap too narrow, by a few tenths of an eV or, in the widest, by over 2 eV, so levels may lie further from one edge or both than is given, and one just inside the true gap may be missed.", "The remaining notes are on the crystal's structure and ground state.", "The crystal lies 7 meV per atom above another structure of this formula, one from the Materials Project in space group Pnma."]}, "run_times": {"this_property": ["Our DFT code, HSE06 single point with band energies (10 atoms, 75 k-points, bands at 2 k-points): 29 s on 16 vCPUs (AMD EPYC).", "Our DFT code, r²SCAN single point with band energies (10 atoms, 5×5×5 k-mesh, bands at 4 k-points): 9 s on 4 vCPUs (AMD EPYC).", "Our DFT code, r²SCAN DFPT Γ-point phonons, permittivity and Born charges with their ground state (10 atoms, 75 k-points, further k-points of its own for the field's response): 50 s on 4 vCPUs (Intel Xeon 6975P-C).", "pydefect, finite-size charge corrections, 16 runs: 1 to 4 s each on 4 vCPUs, summing to 42 s.", "Its runs, timed or not, include those on the perfect crystal, and the semilocal search for the defect's structures."]}}